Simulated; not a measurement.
{"formula": "MnVI4", "space_group": "P2/m", "property": "refractive index and optical absorption", "method": {"name": "r²SCAN+U+rVV10 by independent particles, moved to HSE06's gap, without excitons, local fields, phonons or spin–orbit coupling", "program": "dft", "known_error": "We have no test on magnets, and in our tests on 54 other crystals with direct gaps over 1.2 eV, it missed the refractive index measured below the gap by 3% on average."}, "notes": ["In a magnet one shift for all transitions is crude, and those within an ion's own shell, which colour many such crystals, are missing. Its magnetic order, with its orbitals, has less symmetry than the given structure, and so adds to any difference between polarisations. Domains, or warmth, would average that part out. Local fields would lower the index and the absorption most for light polarised perpendicular to its layers. In our tests on four layered semiconductors, that index less the one within the layers was 0.2 to 0.6 too high, so a large birefringence may be half the real one, and a small one many times too small or of the wrong sign. If p, d or f levels of I form a band edge, spin–orbit coupling mixes them, which can brighten a weak or forbidden transition, though not one that parity forbids, and can shrink the spread between polarisations.", "The onsets share the error of HSE06's gap. In our tests on 44 magnetic insulators of 3d metals, HSE06 missed the measured gap, mostly an edge of absorption, by 0.7 eV on average, and was usually too wide.", "The remaining notes are on the crystal's structure and ground state.", "In our tests on five chlorides and bromides, the gap in r²SCAN with a U was up to 1.5 eV too narrow.", "r²SCAN+U+rVV10 can choose the wrong magnetic order, or give one to a crystal that really has none."], "caution": "The crystal's structure or ground state is in some doubt; see the notes after the results.", "values": {"refractive_index_at_long_wavelengths": 2.18, "electronic_permittivity": 4.74, "refractive_index_at_589_nm": 2.27, "refractive_index_at_589_nm_by_polarisation": {"along c": 2.21, "along b": 2.29, "along a": 2.29}, "birefringence_at_long_wavelengths": 0.071, "birefringence_at_589_nm": 0.087, "abbe_number": 18, "onset_of_direct_absorption_at_1_per_μm_eV": 3.56, "onset_above_band_gap_eV": 0.19, "onset_of_direct_absorption_at_10_per_μm_eV": 4.22, "direct_absorption_at_589_nm_per_μm": 0, "efficiency_of_an_ideal_solar_cell_0.5_μm_thick_by_direct_absorption_percent": 1.2}, "structure": {"cell": {"a": 7.118, "b": 4.121, "c": 6.8, "beta": 89.97}, "sites": [["Mn", "1a", 0, 0, 0], ["V", "1e", 0.5, 0.5, 0], ["I", "2m", 0.3376, 0, 0.2393], ["I", "2n", 0.1709, 0.5, 0.7562]], "relaxed_in": "r²SCAN+U+rVV10 (U = 1.7 eV on Mn and 1 eV on V)", "starting_structure": "a calculated one from the Alexandria database"}, "ground_state": {"method": "r²SCAN+U+rVV10", "program": "dft", "energy_above_hull_meV_per_atom": 0, "magnetic_order": "antiferromagnetic"}, "notes_on_the_results": {"notes": ["Every transition is moved up by 0.57 eV, which makes the least direct gap 3.39 eV, as in HSE06. That is also its band gap, to within 0.02 eV.", "The transition across r²SCAN+U+rVV10's least direct gap is weak: its Kane energy 2|p|²/m is 0.02 eV, as a mean over polarisations. The first transition at that point whose mean Kane energy is 1 eV or more lies 1.22 eV higher.", "Some polarisation reaches 1 per μm at 3.41 eV, and at 3.66 eV all of them do, a spread of 0.25 eV. The first polarisation lies along b and the last at 43° from c, 90° apart. In between, the strongest absorption falls back to 0.60 per μm, at 3.50 eV.", "Up to 10 eV, the mean ε₂, smoothed by 0.1 eV, has a peak of 7.1 at 7.2 eV.", "The remaining notes are on the crystal's structure and ground state.", "In its magnetic order, a distortion shifts atoms by up to 0.01 Å, which is averaged out in the structure that is given."]}, "run_times": {"this_property": ["HSE06 single point with band energies (12 atoms, 30 k-points, bands at 7 k-points, spin-polarised): 1.9 min on 16 vCPUs (Intel Xeon).", "r²SCAN+U+rVV10 single point with independent-particle optics (12 atoms, 90 k-points, 45-point k-mesh for the optics, 185 bands, k·p interpolation between the k-points, spin-polarised): 78 s on 16 vCPUs (Intel Xeon).", "r²SCAN+U+rVV10 single point with independent-particle optics (12 atoms, 90 k-points, 1 k-point for the optics, 49 empty bands, spin-polarised): 61 s on 16 vCPUs (AMD EPYC).", "Together these used 67 vCPU-minutes."]}}